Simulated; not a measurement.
{"formula": "ZrNb3", "space_group": "Cmcm", "property": "plasma frequency and Fermi velocity", "method": {"name": "r²SCAN", "program": "The DFT code and BoltzTraP2 26.3.1", "known_error": "In our tests on 28 metals, its plasma frequencies missed the measured ones by 13% in the median and were mostly too high, most of all in the magnets Fe and FeSn, at 1.7 and 2.6 times the measured."}, "notes": ["BoltzTraP2 interpolated the bands from 4116 irreducible k-points. The sums over the Fermi surface are at 300 K, without spin–orbit coupling. The plasma frequency is Drude's, unscreened. All electrons are taken to have one mean free path λ, which isn't calculated. Correlations that make electrons heavier are left out."], "values": {"plasma_frequency_eV": 5.33, "rms_fermi_velocity_1e5_m_per_s": 4.03, "resistivity_times_mean_free_path_1e-16_ohm_m2": 7.72, "lowest_plasma_frequency_eV": 5.15, "highest_plasma_frequency_eV": 5.56, "resistivity_times_mean_free_path_along_best_axis_1e-16_ohm_m2": 7.05, "resistivity_times_mean_free_path_along_worst_axis_1e-16_ohm_m2": 8.33}, "structure": {"cell": {"a": 6.856, "b": 9.624, "c": 4.658}, "sites": [["Zr", "4c", 0, 0.1166, 0.25], ["Nb", "4c", 0, 0.6287, 0.25], ["Nb", "8g", 0.2276, 0.3767, 0.25]], "relaxed_in": "r²SCAN", "starting_structure": "a calculated one from the Alexandria database"}, "ground_state": {"method": "r²SCAN", "program": "dft", "energy_above_hull_meV_per_atom": 80, "magnetic_order": "none"}, "notes_on_the_results": {"notes": ["The plasma frequency is 5.56 eV along a, 5.26 along c and 5.15 along b, with a root mean square of 5.33. On their own k-mesh, these sums have 1.29 states per eV and atom at the Fermi level.", "The resistivity times λ is 7.05 × 10⁻¹⁶ Ω m² along a, 7.88 along b and 8.33 along c, with a harmonic mean of 7.72."]}, "run_times": {"this_property": ["r²SCAN single point with band energies (8 atoms, 288 k-points, bands at 96 k-points): 24 s on 4 vCPUs (Intel Xeon).", "r²SCAN single point with band energies, 10 runs (8 atoms, 288 k-points): from 6 s (bands at 320 k-points) to 50 s (bands at 1,500 k-points) on 16 vCPUs, summing to 3.6 min.", "BoltzTraP2, band interpolation and Boltzmann transport, 4 runs (8 atoms, 10 bands): from 6 s (96 irreducible k-points) to 16 s (1,500 irreducible k-points) on 4 vCPUs (Intel Xeon), summing to 36 s.", "BoltzTraP2, band interpolation and Boltzmann transport (8 atoms, 10 bands, 4,116 irreducible k-points): 68 s on 32 vCPUs (AMD EPYC).", "Together these used 98 vCPU-minutes."]}}